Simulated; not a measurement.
{"formula": "YU2N2S3", "space_group": "I4/mmm", "property": "band gap", "method": {"name": "HSE06, without phonons or spin–orbit coupling", "program": "dft", "known_error": "In our tests HSE06 left no gap in two magnets that are measured to have one of about 1 eV or more."}, "notes": ["The calculation keeps the crystal's symmetry, so it could miss a gap that needs orbitals or charges to order, or atoms to pair.", "The remaining notes are on the crystal's structure and ground state.", "A partly filled 5f shell has several states in r²SCAN, and a calculation can end in one that is up to 0.1 eV per atom above the lowest, with another gap and another ranking of the magnetic orders. In our tests, r²SCAN's volumes for metals with moments on uranium ran from 4% too small to 7% too large. In our tests against measurement, r²SCAN bound U₂N₃ too strongly, by 0.12 to 0.15 eV per atom, though it had UN's formation energy right.", "DFT can miss strong correlation in the 5f bands of uranium, so the real states at the Fermi level may be quite different.", "r²SCAN can give a metal moments that are too large, or that the real one lacks, and can choose the wrong order."], "caution": "Some of these results are doubtful; see the notes after them.", "values": {"band_gap_eV": 0.0}, "structure": {"cell": {"a": 3.803, "c": 21.196}, "sites": [["Y", "2a", 0, 0, 0], ["U", "4e", 0, 0, 0.3074], ["N", "4d", 0, 0.5, 0.25], ["S", "2b", 0, 0, 0.5], ["S", "4e", 0, 0, 0.1286]], "relaxed_in": "r²SCAN", "starting_structure": "a calculated one, made by putting other elements into a structure from the Materials Project or the Crystallography Open Database and relaxing it with the learned potential PET-OMat"}, "ground_state": {"method": "r²SCAN", "program": "dft", "energy_above_hull_meV_per_atom": 0, "band_gap_eV": 0.0, "band_gap_with_spin_orbit_eV": 0.0, "magnetic_order": "ferromagnetic", "kind_of_order_is_decided_in_this_method": false}, "notes_on_the_results": {"notes": ["Neither spin has a gap at the Fermi level in HSE06.", "HSE06's state is the lower of two that were found with the d or f orbitals filled differently, by 16 meV per atom.", "The remaining notes are on the crystal's structure and ground state.", "The ground state's moments on uranium are the spins alone, without the orbital moments that spin–orbit coupling brings. The real moments on uranium, and their order, may be quite different, and in many such metals they vanish.", "The magnetic order is undecided, since an order that lay near or below parallel spins in rougher runs has no final run on this structure.", "A distortion to a lower symmetry shifts atoms by up to 0.02 Å, which is averaged out in the structure that is given."]}, "run_times": {"this_property": ["HSE06 single point with band energies, 2 runs (32 atoms, 36 k-points, bands at 10 k-points, spin-polarised): 43 to 55 min each on 32 vCPUs (Intel Xeon).", "PBEsol+U single point, 3 runs (32 atoms, 9 k-points, spin-polarised): 73 s to 14 min each on 4 vCPUs (Intel Xeon), summing to 18 min.", "PBEsol+U single point (32 atoms, 9 k-points, spin-polarised): 2.4 min on 16 vCPUs (Intel Xeon).", "PBEsol+U search for the lowest filling of the orbitals (32 atoms, 9 k-points, spin-polarised, light settings): 8.0 min on 16 vCPUs (Intel Xeon).", "HSE06 single point with band energies, with its SCF unconverged, 4 runs (32 atoms, 36 k-points, bands at 10 k-points, spin-polarised): 4.3 to 8.2 min each on 32 vCPUs (AMD EPYC), summing to 24 min.", "Together these used 69 vCPU-hours."]}}